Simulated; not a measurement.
{"material": "amorphous SiO₂/largely crystalline HfO₂ with an oxide layer of 75% Ba and 25% Ga", "family": "dipole layers between amorphous silica and largely crystalline hafnia", "design": {"dopant": "Ba", "codopant": "Ga", "share": 25}, "added_cations_1e14_per_cm2": {"Ba": 5.44, "Ga": 1.81}, "method": "Learned potentials made this structure. NEP89 quenched the two films, and PET-MAD relaxed them, and then, with every mass set to 25 u, melted the middle of the stack at 5000 K, held it at 3200 K for 4.5 ps, cooled it to 1400 K in 9 ps and then to 100 K, and relaxed it. r²SCAN at 500 eV (PAW, Γ point, dipole correction) then relaxed it for up to 12 steps, towards 0.12 eV/Å. Atoms tagged 0 stayed where the potentials put them, and those tagged 2 moved as one body. The undoped stacks' and crystalline oxides' values were calculated beforehand in the DFT code, with the same PAW files. A threshold shift is the vacuum step of a blank, which is the same stack with a layer of HfO₂, less this stack's.", "check_against_measurements": "This method missed its check: for six elements, differences between mean shifts were 0.32 V off, where 0.25 was allowed and predicting no change gives 0.44. That supports a large change's direction, and not its size. The other quantities are unchecked. No measured shift was compared for Ba. No measured shift was compared for Ga.", "limits": "There is no silicon channel, gate metal or fixed charge, and the layer was put at the interface by hand. The potentials have no explicit long-range electrostatics. PET-MAD's energies favour large dipoles more than r²SCAN's do, so it probably exaggerates differences between layers. The slab's free faces can set its gap. The melt's height is fixed by an assumed volume for each oxide, which the added thickness mostly repeats.", "note": "This is one small glass. Its step scatters from glass to glass by 0.6 to 1.2 V, depending on the layer, so only the mean of many is a prediction. A state's shares are as the DFT code divides it among the atoms, and another division would give other shares.", "zero_of_the_shifts": "The blank only adds HfO₂ to HfO₂, which should shift nothing, yet its vacuum step lies 0.26 ± 0.05 V from that of the stack with no layer, for an unknown cause. So the zero of these shifts is unsure by about that much, and those from the blank were mostly more negative than the measured ones.", "threshold_shift_of_all_cells_V": {"mean": -0.986, "standard_error": 0.088, "cells": 128, "mean_from_the_stack_with_no_layer": -0.721}, "r2SCAN": {"vacuum_step_hafnia_less_silica_eV": -0.247, "slab_gap_eV": 3.913, "highest_filled_state_shares": {"O": 0.94, "Si": 0.0, "Hf": 0.05, "Ga": 0.0, "Ba": 0.01}, "lowest_empty_state_shares": {"O": 0.61, "Si": 0.28, "Hf": 0.05, "Ga": 0.02, "Ba": 0.04}, "threshold_shift_V": -1.371, "largest_force_left_eV_per_angstrom": 0.074, "dopants": {"Ba": {"effective_coordination_number": 5.97, "oxygen_bond_angstrom": 2.747, "share_of_its_oxygens_on_Si": 0.5, "share_of_its_oxygens_on_Hf": 0.5}, "Ga": {"effective_coordination_number": 3.92, "oxygen_bond_angstrom": 1.853, "share_of_its_oxygens_on_Si": 0.38, "share_of_its_oxygens_on_Hf": 0.5}}, "Si_O_Si_bridges": 43, "oxygens_on_one_Si": 10, "O_O_bonds": 0}, "structure_from_the_learned_potentials": {"cell_angstrom": [10.5, 10.5, 30.0], "elements": "O O O O O O Si Si O Si Si O Si Si O O O Si O O O O O Si O Si O O O O O O Si O O Si Si Si O Si O O O O Si O O O Si O O Si Si Si O Si O O O Si O Si O O O Si O O O Si O O O Hf O Hf O O Hf O O O O O Hf Hf O O O O O O Hf O Hf O O O O Hf O O O O O O Hf Hf Hf Hf O O Hf O O O Hf Hf O O O Hf O O O Hf Hf Hf O Hf O O O Hf Hf O O Hf O O O O O Hf Ga O O O Ba Ba O Ba Ba O O Ba Ba O O Ga O", "tags": "01001011010111000000111110000110010111011001010100001110001000111111111121122112221212221211211211112221111212112222212221212222212112111211211111111111111111111", "positions_angstrom": [[6.141, 8.973, 7.678], [9.267, 6.505, 11.083], [9.391, 1.949, 9.438], [10.166, 5.298, 6.632], [0.961, 7.585, 10.14], [6.963, 2.756, 8.79], [8.359, 3.217, 9.556], [1.715, 9.284, 12.616], [1.742, 6.793, 5.86], [4.293, 8.554, 10.806], [8.683, 5.002, 7.238], [8.784, 0.445, 11.591], [7.139, 6.315, 14.182], [7.11, 6.671, 17.149], [5.403, 3.307, 6.832], [3.148, 7.397, 8.036], [1.824, 9.548, 8.361], [3.17, 6.574, 6.632], [3.683, 3.306, 8.81], [4.172, 9.455, 9.427], [5.636, 8.943, 11.609], [9.182, 10.438, 14.316], [3.14, 4.802, 13.335], [3.528, 3.441, 10.397], [4.36, 6.944, 10.555], [0.199, 6.823, 6.382], [8.494, 9.266, 6.954], [4.538, 7.1, 5.903], [6.724, 8.22, 5.382], [3.356, 2.067, 11.252], [1.381, 2.975, 12.748], [7.877, 6.436, 7.016], [0.592, 8.653, 8.948], [2.268, 4.384, 10.742], [10.077, 9.801, 9.431], [9.009, 0.407, 9.986], [0.259, 6.987, 11.467], [6.135, 9.027, 13.162], [7.638, 0.006, 9.192], [8.138, 5.428, 11.529], [7.214, 7.856, 13.581], [3.407, 5.007, 6.883], [8.854, 4.558, 8.811], [0.823, 5.712, 12.336], [5.357, 8.448, 6.321], [8.156, 5.435, 13.173], [4.016, 9.436, 6.663], [3.382, 1.243, 13.707], [8.147, 7.855, 6.172], [7.968, 3.675, 6.552], [6.979, 1.038, 6.845], [7.304, 10.127, 7.665], [2.354, 1.646, 12.516], [5.326, 5.685, 10.299], [6.781, 0.007, 13.318], [4.506, 4.257, 7.799], [0.11, 7.644, 7.784], [5.345, 5.358, 8.712], [5.725, 5.638, 14.164], [3.329, 9.028, 8.111], [9.567, 7.525, 5.404], [6.842, 2.643, 7.18], [8.224, 3.847, 11.072], [1.432, 0.34, 12.188], [2.079, 9.166, 14.195], [8.322, 0.698, 13.206], [4.847, 4.253, 10.97], [5.648, 5.875, 17.202], [6.764, 6.017, 10.928], [1.96, 4.527, 12.343], [0.405, 8.289, 12.474], [2.974, 8.791, 11.727], [10.297, 3.646, 24.616], [1.813, 7.252, 20.455], [6.524, 7.552, 20.105], [10.295, 10.336, 23.09], [5.045, 9.218, 22.803], [9.47, 4.966, 20.418], [5.129, 6.168, 20.527], [5.045, 6.496, 22.604], [5.046, 3.967, 22.794], [6.793, 3.647, 24.613], [2.259, 1.026, 18.427], [8.545, 9.222, 22.798], [8.556, 3.893, 18.954], [6.795, 5.085, 23.084], [10.298, 6.452, 24.556], [10.293, 1.203, 24.567], [7.298, 2.727, 20.282], [1.544, 9.217, 22.799], [10.136, 7.662, 20.484], [3.192, 3.735, 17.78], [1.544, 7.744, 24.187], [4.831, 2.883, 15.962], [3.34, 1.805, 16.855], [8.546, 3.972, 22.801], [3.737, 7.542, 19.951], [10.346, 0.03, 17.418], [7.293, 3.448, 17.419], [5.353, 2.08, 20.539], [5.053, 1.246, 22.606], [8.545, 6.499, 22.601], [3.292, 8.892, 24.618], [6.551, 0.325, 20.928], [3.133, 5.384, 21.057], [4.953, 4.28, 19.615], [5.413, 3.866, 17.626], [1.545, 2.498, 24.192], [8.356, 6.654, 20.45], [5.044, 7.746, 24.19], [1.49, 2.192, 16.138], [3.333, 2.469, 20.741], [10.297, 5.083, 23.084], [3.296, 6.45, 24.559], [1.55, 6.494, 22.601], [10.293, 8.894, 24.614], [3.295, 10.331, 23.089], [10.203, 9.119, 18.921], [6.794, 6.453, 24.558], [6.796, 8.895, 24.616], [8.546, 1.251, 22.606], [1.887, 0.84, 20.445], [1.547, 3.964, 22.797], [1.599, 9.134, 19.649], [3.296, 3.644, 24.614], [3.296, 5.082, 23.084], [8.544, 7.749, 24.186], [5.047, 2.499, 24.188], [3.298, 1.202, 24.559], [8.422, 0.945, 20.424], [1.541, 1.244, 22.609], [6.893, 5.27, 21.083], [10.164, 4.036, 17.597], [6.795, 10.337, 23.091], [0.471, 1.931, 17.852], [10.351, 0.221, 20.863], [1.554, 5.829, 19.046], [8.546, 2.498, 24.193], [4.858, 8.856, 14.126], [0.994, 2.745, 19.711], [6.8, 1.204, 24.566], [3.479, 10.413, 21.043], [9.095, 1.916, 18.734], [2.599, 3.993, 19.647], [3.63, 10.112, 14.629], [8.335, 9.852, 19.206], [6.975, 8.26, 17.101], [0.968, 5.904, 15.786], [10.053, 3.795, 14.821], [3.517, 6.402, 15.239], [5.096, 1.734, 18.568], [5.586, 3.107, 13.507], [5.096, 9.385, 18.963], [8.107, 2.236, 13.609], [8.0, 5.971, 18.39], [7.649, 0.413, 16.734], [10.087, 8.284, 15.243], [4.014, 10.491, 16.326], [10.217, 7.555, 17.709], [0.444, 5.822, 17.521], [7.877, 6.254, 15.66]]}, "structure_after_r2SCAN": {"cell_angstrom": [10.5, 10.5, 30.0], "elements": "O O O O O O Si Si O Si Si O Si Si O O O Si O O O O O Si O Si O O O O O O Si O O Si Si Si O Si O O O O Si O O O Si O O Si Si Si O Si O O O Si O Si O O O Si O O O Si O O O Hf O Hf O O Hf O O O O O Hf Hf O O O O O O Hf O Hf O O O O Hf O O O O O O Hf Hf Hf Hf O O Hf O O O Hf Hf O O O Hf O O O Hf Hf Hf O Hf O O O Hf Hf O O Hf O O O O O Hf Ga O O O Ba Ba O Ba Ba O O Ba Ba O O Ga O", "tags": "01001011010111000000111110000110010111011001010100001110001000111111111121122112221212221211211211112221111212112222212221212222212112111211211111111111111111111", "positions_angstrom": [[6.141, 8.973, 7.678], [9.244, 6.562, 11.009], [9.391, 1.949, 9.438], [10.166, 5.298, 6.632], [0.978, 7.584, 10.12], [6.963, 2.756, 8.79], [8.359, 3.221, 9.564], [1.685, 9.336, 12.587], [1.742, 6.793, 5.86], [4.271, 8.582, 10.814], [8.683, 5.002, 7.238], [8.755, 0.496, 11.571], [7.064, 6.469, 14.066], [6.975, 6.906, 16.995], [5.403, 3.307, 6.832], [3.148, 7.397, 8.036], [1.824, 9.548, 8.361], [3.17, 6.574, 6.632], [3.683, 3.306, 8.81], [4.172, 9.455, 9.427], [5.604, 9.025, 11.583], [9.124, 10.649, 14.282], [3.071, 4.802, 13.268], [3.479, 3.482, 10.384], [4.335, 6.976, 10.555], [0.199, 6.823, 6.382], [8.494, 9.266, 6.954], [4.538, 7.1, 5.903], [6.724, 8.22, 5.382], [3.283, 2.112, 11.224], [1.274, 3.021, 12.656], [7.877, 6.436, 7.016], [0.592, 8.653, 8.948], [2.216, 4.436, 10.68], [10.077, 9.801, 9.431], [9.008, 0.414, 9.984], [0.229, 7.028, 11.438], [6.098, 9.167, 13.131], [7.638, 0.006, 9.192], [8.118, 5.487, 11.474], [7.207, 8.013, 13.49], [3.407, 5.007, 6.883], [8.854, 4.558, 8.811], [0.756, 5.74, 12.296], [5.357, 8.448, 6.321], [8.11, 5.559, 13.109], [4.016, 9.436, 6.663], [3.28, 1.351, 13.69], [8.147, 7.855, 6.172], [7.968, 3.675, 6.552], [6.979, 1.038, 6.845], [7.304, 10.127, 7.665], [2.267, 1.707, 12.479], [5.294, 5.717, 10.292], [6.722, 0.156, 13.26], [4.506, 4.257, 7.799], [0.11, 7.644, 7.784], [5.345, 5.358, 8.712], [5.638, 5.831, 13.966], [3.329, 9.028, 8.111], [9.567, 7.525, 5.404], [6.842, 2.643, 7.18], [8.216, 3.894, 11.056], [1.384, 0.379, 12.131], [2.042, 9.242, 14.162], [8.258, 0.853, 13.152], [4.793, 4.3, 10.956], [5.517, 6.114, 17.048], [6.748, 6.059, 10.861], [1.887, 4.552, 12.282], [0.377, 8.34, 12.423], [2.937, 8.824, 11.703], [10.143, 3.968, 24.435], [1.673, 7.534, 20.286], [6.383, 7.833, 19.912], [10.141, 10.658, 22.909], [4.892, 9.54, 22.622], [9.324, 5.255, 20.247], [4.978, 6.466, 20.34], [4.891, 6.818, 22.423], [4.892, 4.288, 22.613], [6.639, 3.968, 24.432], [2.125, 1.313, 18.25], [8.391, 9.543, 22.617], [8.423, 4.17, 18.791], [6.641, 5.406, 22.903], [10.144, 6.774, 24.375], [10.139, 1.524, 24.386], [7.14, 3.021, 20.084], [1.39, 9.538, 22.618], [10.003, 7.943, 20.328], [3.053, 4.01, 17.577], [1.39, 8.066, 24.006], [4.7, 3.144, 15.798], [3.201, 2.062, 16.668], [8.392, 4.293, 22.62], [3.586, 7.822, 19.722], [10.211, 0.294, 17.27], [7.174, 3.698, 17.229], [5.192, 2.384, 20.392], [4.899, 1.567, 22.425], [8.391, 6.82, 22.42], [3.138, 9.214, 24.437], [6.391, 0.636, 20.748], [2.98, 5.696, 20.877], [4.781, 4.568, 19.445], [5.294, 4.08, 17.483], [1.391, 2.819, 24.011], [8.208, 6.944, 20.284], [4.891, 8.067, 24.009], [1.353, 2.44, 15.954], [3.182, 2.771, 20.567], [10.144, 5.404, 22.903], [3.142, 6.771, 24.378], [1.396, 6.815, 22.42], [10.14, 9.215, 24.434], [3.141, 10.652, 22.908], [10.07, 9.406, 18.786], [6.641, 6.774, 24.378], [6.642, 9.216, 24.435], [8.392, 1.573, 22.426], [1.743, 1.146, 20.279], [1.393, 4.286, 22.616], [1.46, 9.424, 19.49], [3.143, 3.965, 24.434], [3.142, 5.404, 22.904], [8.39, 8.07, 24.005], [4.893, 2.82, 24.008], [3.144, 1.523, 24.378], [8.268, 1.234, 20.248], [1.387, 1.566, 22.428], [6.735, 5.563, 20.895], [10.026, 4.302, 17.421], [6.642, 10.658, 22.91], [0.34, 2.195, 17.68], [10.2, 0.517, 20.673], [1.407, 6.097, 18.879], [8.392, 2.82, 24.012], [4.826, 8.993, 14.099], [0.868, 3.04, 19.517], [6.646, 1.526, 24.386], [3.347, 10.728, 20.856], [8.973, 2.196, 18.581], [2.476, 4.291, 19.454], [3.576, 10.222, 14.601], [8.187, 10.134, 19.047], [6.869, 8.492, 16.905], [0.823, 6.142, 15.637], [9.946, 4.02, 14.707], [3.406, 6.437, 15.183], [4.947, 2.053, 18.393], [5.517, 3.243, 13.429], [4.961, 9.692, 18.815], [8.023, 2.398, 13.495], [7.862, 6.225, 18.233], [7.549, 0.644, 16.611], [9.966, 8.48, 15.151], [3.943, 10.722, 16.264], [10.092, 7.821, 17.586], [0.294, 6.082, 17.375], [7.766, 6.419, 15.55]]}, "run_times": ["melt and quench of 2 cells with the learned potential PET-MAD, 64 runs (161 atoms): 2,061 to 5,702 s each on 4 vCPUs (AMD EPYC, Intel Xeon).", "r²SCAN relaxation, 128 runs (161 atoms): 118 to 1,322 s each on 16 vCPUs (AMD EPYC, Intel Xeon).", "HSE06 single point, 4 runs (161 atoms): 533 to 965 s each on 16 vCPUs (AMD EPYC, Intel Xeon)."]}